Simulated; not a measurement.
{"formula": "Sr2Ni(SeO3)3", "space_group": "P-1", "property": "lattice thermal conductivity", "of": {"temperature_K": 600}, "method": {"name": "the phonons' Boltzmann equation with three-phonon, four-phonon and isotope scattering but none by spins, and wave-like tunnelling between branches, on forces from r²SCAN+U", "program": "The DFT code, phono3py 4.13 and FourPhonon 1.3, with our own scripts for the force constants", "known_error": "In our tests near 300 K, some in PBEsol, crystals that were too anharmonic for this method or had imaginary modes came out at 0.3 to 4 times the measured value."}, "notes": ["The crystal is taken as perfectly ordered, and any mixing of its elements on one kind of site, as in a solid solution, would usually lower the conductivity, and greatly if their masses differ widely.", "The forces are those of the antiferromagnetic state that was calculated, at 0 K. Heat that the spins carry is left out, and so is their scattering of phonons. That scattering would lower the lattice's part, above all where the spins are disordered. In our test at 300 K, MnF₂, MnO and MnTe, and NiO and Fe₂O₃ with a U, came out at 0.7 to 1.4 times their measured conductivities, but Cr₂O₃ at 3.4 times.", "An element's sites are numbered in the order in which the structure lists them.", "Wavevectors q are in the reciprocal axes of the conventional cell.", "The remaining notes are on the crystal's structure and ground state.", "In our tests on oxides of divalent Mn or Ni, the gap in r²SCAN with a U was mostly too narrow, by up to 1.8 eV.", "r²SCAN+U can choose the wrong magnetic order, or give one to a crystal that really has none."], "caution": "Some of these results are doubtful; see the notes after them.", "structure": {"cell": {"a": 7.305, "b": 7.622, "c": 8.732, "alpha": 103.06, "beta": 105.59, "gamma": 95.25}, "sites": [["Sr", "2i", 0.1264, 0.4826, 0.3049], ["Sr", "2i", 0.2556, 0.9148, 0.1107], ["Ni", "2i", 0.4046, 0.6648, 0.7468], ["Se", "2i", 0.1375, 0.9165, 0.7043], ["Se", "2i", 0.2666, 0.3625, 0.9117], ["Se", "2i", 0.4042, 0.2128, 0.5448], ["O", "2i", 0.0091, 0.1239, 0.1815], ["O", "2i", 0.026, 0.2949, 0.854], ["O", "2i", 0.135, 0.6979, 0.5973], ["O", "2i", 0.2697, 0.589, 0.9097], ["O", "2i", 0.328, 0.3612, 0.1139], ["O", "2i", 0.3352, 0.4229, 0.5731], ["O", "2i", 0.3573, 0.9443, 0.849], ["O", "2i", 0.3709, 0.7503, 0.3266], ["O", "2i", 0.4372, 0.187, 0.3566]], "relaxed_in": "r²SCAN+U (U = 2.4 eV on Ni)", "starting_structure": "a calculated one from the Materials Project"}, "values": {"conductivity_W_per_m_K": null}, "ground_state": {"method": "r²SCAN+U", "program": "dft", "energy_above_hull_meV_per_atom": 0, "magnetic_order": "antiferromagnetic"}, "notes_on_the_results": {"notes": ["The conductivity isn't settled, since at 600 K the calculated widths of its phonons are on average 9.5% of their frequencies, and we trust this perturbation theory only up to 8%. Without four-phonon scattering, whose calculated rates are unsure once they are so high, the mean width would be 6.1%. The fitted force constants give no imaginary phonon.", "The solution itself came to 0.86 W/(m K), as a mean over directions. That and the figures below may be far off, and count as no values. In our tests, crystals that were too anharmonic mostly came out at 0.4 to 0.9 times their measured conductivities, but CuI at 4 times. The force constants were fitted to the forces in 70 randomly displaced supercells, with Born charges found by perturbation theory with PBEsol+U, on the crystal as relaxed in that, with a U of 6.2 eV on Ni.", "By direction, the solution came to 0.82 W/(m K) along a, 0.80 along b and 0.96 along c, and its principal values are 0.77, 0.82 and 0.98. The lowest lies 6° from the normal to a and c.", "The heat capacity is 2.56 MJ/(m³ K). In displacements as large as classical thermal motion's, the cubic forces are 23% of the harmonic ones. The strongest bonds set that figure, which says little of a loosely held atom. Over all the modes, most of which carry little heat, the phonons' widths are on average 9.5% of their frequencies, and would be 6.1% without four-phonon scattering. Four-phonon collisions make 28% of the scattering of those that carry the heat.", "Half of the heat is carried by phonons below 39 cm⁻¹, and nine tenths below 132, in a spectrum that reaches 848 and whose widest gap runs from 493 to 686. Half is carried by free paths of over 7.1 nm, in modes that hold 0.44% of the heat capacity. Half is carried by phonons that are faster than 2.2 km/s, and half by those that live longer than 2.8 ps. These medians follow whichever modes still carry the heat, so more scattering can raise them.", "By frequency, in steps of 25 cm⁻¹ from zero, the shares of the heat are 22, 48, 10, 6, 4, 2, 2, 1, 1 and 1%, with 4% above 250. By branch, counted from the lowest at each wavevector, the first 6 carry 26, 30, 19, 2, 1 and 2%, and the other 84 together 20%.", "These are the 8 modes with the largest shares of the heat on this mesh of 175 wavevectors, each with its number of equivalent wavevectors, its frequency, speed and lifetime, and their joint share: branch 1 at q = (0, 0, 1/5), ×2, 19 cm⁻¹, 2.2 km/s, 14 ps, 3.4%; branch 1 at q = (0, 1/5, 0), ×2, 19 cm⁻¹, 2.1 km/s, 12 ps, 3.2%; branch 3 at q = (1/7, 0, 0), ×2, 29 cm⁻¹, 4.1 km/s, 4.3 ps, 3.0%; branch 2 at q = (1/7, 0, 0), ×2, 19 cm⁻¹, 2.8 km/s, 9.3 ps, 3.0%; branch 3 at q = (0, 0, 1/5), ×2, 34 cm⁻¹, 3.8 km/s, 3.8 ps, 2.9%; branch 3 at q = (1/7, 0, −1/5), ×2, 39 cm⁻¹, 3.9 km/s, 3.4 ps, 2.6%; branch 3 at q = (0, 1/5, 0), ×2, 37 cm⁻¹, 3.9 km/s, 2.9 ps, 2.5%; branch 2 at q = (0, 0, 1/5), ×2, 23 cm⁻¹, 2.8 km/s, 5.9 ps, 2.4%. The modes nearest Γ also stand for the longer waves that the mesh misses, so their shares, and those of the lowest frequencies, depend on the mesh. The four-phonon rates are sampled at random, so the lifetime and share of a mode that is scattered mostly that way can be far off.", "It would be 20% higher without four-phonon scattering, the same with one isotope of each element, and the same by relaxation times, which treat every collision as resisting the flow. Tunnelling between modes gives 57% of it, or 0.49 W/(m K), which is left out of the shares of the heat above. Our own correction for the longest sound waves, which phono3py's mesh samples poorly, gives 8% of the conductivity. In grains of 100 nm, whose walls scatter every phonon, it is 0.82 W/(m K), or 95% as much. That includes 0.49 W/(m K) of tunnelling, which was calculated again with the walls' scattering added to the modes' widths. Of the heat in those grains, tunnelling aside, half is carried below 39 cm⁻¹ and nine tenths below 142, and the lowest three branches carry 73%. With tunnelling, the conductivity within such a grain is 0.79 W/(m K) along a, 0.76 along b and 0.92 along c. Tunnelling isn't calculated again for the mean values without four-phonon scattering and with one isotope of each element, but is held at 0.49 W/(m K).", "By the fitted force constants, the lowest optical mode at Γ is 59 cm⁻¹, with 38% of its kinetic energy on O (11% on O2), 30% on Se (15% on Se1 and 12% on Se2) and 28% on Sr (25% on Sr1); and the lowest mode of the waves that double the cell, at q = (0, 1/2, 0), is 39 cm⁻¹, with 40% of its kinetic energy on Se (18% on Se2 and 15% on Se3), 28% on Sr (25% on Sr1), 22% on O and 11% on Ni. Under 40 cm⁻¹ the fit can be off by tens of cm⁻¹, and can hide a weak instability. A mode can be low because its atoms are heavy, so these shares needn't show which atom is held most loosely.", "At 600 K its phonons are strongly damped. Heat then also shifts their frequencies, which is left out, and can change the value by a third or more.", "A separate calculation of its harmonic spectrum, by frozen waves, found no imaginary mode at its own wavevectors."]}, "run_times": {"this_property": ["Drawing of randomly displaced supercells: 11 s on 4 vCPUs (Intel Xeon).", "r²SCAN+U single point, 74 runs (spin-polarised): from 42 s (180 atoms, 1 k-point) to 4.6 min (300 atoms, 2 k-points) on 16 vCPUs (AMD EPYC), summing to 2.6 h.", "PBEsol+U single point, 2 runs (60 atoms, spin-polarised): 20 s (12 k-points) and 69 s (60 k-points) on 16 vCPUs (AMD EPYC).", "PBEsol+U relaxation (60 atoms, 12 k-points, spin-polarised, 7 steps): 43 s on 16 vCPUs (AMD EPYC).", "PBEsol+U single point with band energies, 2 runs (60 atoms, 60 k-points, spin-polarised): 1.9 min (bands at 37 k-points) and 2.8 min (bands at 70 k-points) on 16 vCPUs (AMD EPYC).", "PBEsol+U DFPT permittivity and Born charges with their ground state (60 atoms, 12 k-points, further k-points of its own for the field's response, spin-polarised): 3.5 min on 16 vCPUs (AMD EPYC).", "phono3py and FourPhonon, phonon Boltzmann transport with three-phonon scattering and randomly sampled four-phonon processes, after a fit of force constants to given forces (30 atoms, 175 three-phonon q-points): 27 min on 32 vCPUs (AMD EPYC).", "Together these used 59 vCPU-hours."]}}